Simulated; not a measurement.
{"material": "I4/mmm La₂BiO₂(101) on C2/m NbSb₂(001)", "family": "joints between two conductors", "design": {"substrate": "NbSb2", "film": "La2BiO2", "fit": 1}, "method": "One abrupt interface between two stoichiometric slabs in vacuum, at 0 K, with the film strained to the substrate. Indices are on the axes of each space group's standard setting. Each crystal was relaxed beforehand in r²SCAN+rVV10 in VASP. The learned potential PET-MAD ranked its faces and endings, and with D3 chose the arrangement, and but for magnetic metals and some other magnets set the film's thinning and inner displacements and each slab's far face, which DFT holds as they are. r²SCAN+rVV10 in our DFT code (PAW, 480 eV, dipole correction) relaxed up to 6 Å on each side of the interface, and the same atoms of each slab alone, for up to three pairs of endings. The values are those of the pair with the highest work of separation less the cost of its two cuts, which is the potential's less what the bare slabs gain in DFT.", "check_against_measurements": {"summary": "The works were compared with published values for 30 pairs. The 6 pairs of solid elements, whose values rest on estimated surface energies, were 0.27 J/m² off (root mean square), but the 24 of a metal on a carbide, nitride or boride, mostly measured as liquid drops and then raised by 28% (the median by which the solid metals' calculated surface energies exceed their liquids' measured surface tensions), were 1.3 J/m² too high on average, and their differences hardly beat predicting none (1.15 against 1.26 J/m²). The work functions of 41 faces, nearly all of elements, were 0.31 eV off, and 0.11 eV too low on average. Works between other compounds, and the distance, are unchecked. About a fifth of the library was added after this comparison: most of its magnets, ordered alloys and semimetals, every crystal of over 24 atoms, and those with Pr, Nd or a noble gas.", "properties": {"work of separation": {"bar": "missed, with an error in a change of 1.18 J/m², against a bar of 0.45 and 1.44 for predicting no change", "least_change_taken_as_resolved": "1.45 J/m²"}, "contact potential": {"bar": "missed, with an error in a change of 0.41 eV, against a bar of 0.30 and 0.82 for predicting no change", "least_change_taken_as_resolved": "0.45 eV"}}}, "warnings": ["Nothing tests how far the two crystals would react in time, or whether this interface could be grown. Other faces, endings or oxygen contents can give very different values."], "caution": "Some of these results are doubtful; see the notes after them.", "substrate": {"formula": "NbSb2", "space_group": "C2/m", "lattice_lengths_A": [10.262, 3.658, 8.371], "face": "(001)", "cells_in_the_ending": 1, "outer_planes_before_relaxing": "Nb, Sb at 0.6 Å, Sb at 2.2 Å, Nb at 2.8 Å", "on_the_relaxed_bare_face": "each element's outermost atom lies at a depth of 0.0 Å for Sb and 0.1 Å for Nb", "bare_work_function_eV": 3.72}, "film": {"formula": "La2BiO2", "space_group": "I4/mmm", "lattice_lengths_A": [4.058, 4.058, 14.129], "face": "(101)", "cells_in_the_ending": 1, "outer_planes_before_relaxing": "Bi, O at 1.0 Å, La at 1.3 Å, La at 2.6 Å", "on_the_relaxed_bare_face": "each element's outermost atom lies at a depth of 0.0 Å for Bi, 0.1 Å for O and 0.3 Å for La", "note": "The lattice lengths are the unstrained crystal's, and the bare levels the strained film's.", "bare_work_function_eV": 3.22}, "fit": "5 cells of La₂BiO₂(101) on 8 of NbSb₂(001), with [15-1] along [1-20], in 150.1 Å² and 171 atoms; the film is strained by +1.2% and −0.5% in the plane and −0.3% along its normal", "values": {"work_of_separation_J_per_m2": 1.4, "shortest_distance_across_A": 1.98, "contact_potential_eV": -0.5}, "standard_errors": {}, "definitions": {"work_of_separation_J_per_m2": "The energy to part the interface into two relaxed slabs, with the film still strained.", "shortest_distance_across_A": "The shortest distance between an atom of the substrate and one of the film.", "contact_potential_eV": "The film's work function less the substrate's, on the bare faces that join."}, "search": ["the learned potential PET-MAD, with D3's dispersion, relaxed 96 placings of 6 pairs of endings, and has a work of separation of 1.52 J/m² for this one", "NbSb₂ ends, before relaxing and in one cell of its face, in Nb, Sb at 0.6 Å, Sb at 2.2 Å, Nb at 2.8 Å", "La₂BiO₂ ends, before relaxing and in one cell of its face, in Bi, O at 1.0 Å, La at 1.3 Å, La at 2.6 Å"], "other_endings": ["in the same DFT with La₂BiO₂ ending in O, La at 0.3 Å, La at 1.6 Å, O at 2.0 Å, which ranks 0.20 J/m² behind: contact potential −2.01 eV and work of separation 1.21 J/m², with a bare work function of 1.71 eV for La₂BiO₂ and O–Nb nearest across (its joined cell's furthest atom, of O, moved 2.40 Å; less sure, for a rearranged joined cell and the start of a reaction or of mixing)", "in the same DFT with NbSb₂ ending in Sb, Nb at 2.0 Å, Sb at 2.6 Å and La₂BiO₂ ending in O, La at 0.3 Å, La at 1.6 Å, O at 2.0 Å, which ranks 0.47 J/m² behind: contact potential −2.99 eV and work of separation 0.94 J/m², with a bare work function of 4.70 eV for NbSb₂, a bare work function of 1.71 eV for La₂BiO₂ and O–Sb nearest across (its joined cell's furthest atom, of Sb, moved 1.68 Å; less sure, for a rearranged joined cell and a rearranged bare slab)"], "bonding": "shortest distance across 1.98 Å (O–Nb, the film's atom first); contacts within 1.17 times their covalent radii and 0.7 Å of both atoms' shortest: O–Nb 2.7 per nm² at 1.98–2.40 Å, Bi–Nb 4.0 per nm² at 2.72–3.20 Å, Bi–Sb 2.7 per nm² at 2.89–3.28 Å, La–Sb 2.7 per nm² at 3.26–3.76 Å, La–Nb 0.7 per nm² at 3.31 Å", "structure": {"cell_A": [[7.316, 10.262, 0.0], [-7.316, 10.262, 0.0], [0.0, 0.0, 38.4]], "symbols": "Sb Sb Nb Sb Sb Nb Sb Sb Nb Sb Sb Nb Sb Sb Nb Sb Sb Nb Sb Sb Nb Sb Sb Nb Sb Sb Nb Sb Sb Nb Sb Sb Nb Sb Sb Nb Sb Sb Nb Sb Sb Nb Sb Sb Nb Sb Sb Nb Sb Sb Nb Sb Sb Nb Sb Sb Nb Sb Sb Nb Sb Sb Nb Sb Sb Nb Sb Sb Nb Sb Sb Nb Sb Sb Nb Sb Sb Nb Sb Sb Nb Sb Sb Nb Sb Sb Nb Sb Sb Nb Sb Sb Nb Sb Sb Nb O La La O Bi O La La O Bi O La La O Bi O La La O Bi O La La O Bi O La La O Bi O La La O Bi O La La O Bi O La La O Bi O La La O Bi O La La O Bi O La La O Bi O La La O Bi O La La O Bi O La La O Bi", "substrate_atoms": 96, "positions_from_the_learned_potential_A": [[-1.83, 10.83, 6.76], [-0.0, 13.0, 7.47], [-1.83, 12.0, 9.45], [-1.83, 14.92, 10.0], [0.0, 12.64, 11.63], [-1.83, 10.44, 12.21], [-1.83, 14.67, 14.2], [-1.83, 11.92, 14.71], [0.04, 10.98, 16.66], [0.03, 13.97, 17.22], [-1.74, 11.79, 18.62], [-1.91, 14.57, 19.32], [-0.0, 15.97, 6.76], [-5.49, 7.87, 7.47], [0.0, 17.13, 9.45], [0.0, 20.05, 10.0], [1.83, 17.77, 11.63], [0.0, 15.57, 12.21], [0.0, 19.8, 14.2], [0.0, 17.05, 14.71], [1.8, 16.15, 16.68], [-5.45, 8.78, 17.28], [-0.0, 16.77, 19.0], [-0.02, 19.77, 19.26], [-0.0, 5.7, 6.76], [1.83, 7.87, 7.47], [0.0, 6.86, 9.45], [0.0, 9.79, 10.0], [1.83, 7.51, 11.63], [0.0, 5.31, 12.21], [0.0, 9.54, 14.2], [0.0, 6.79, 14.71], [1.82, 5.87, 16.67], [1.79, 8.79, 17.23], [0.07, 6.57, 18.91], [0.21, 9.46, 19.63], [1.83, 10.83, 6.76], [3.66, 13.0, 7.47], [1.83, 12.0, 9.45], [1.83, 14.92, 10.0], [3.66, 12.64, 11.63], [1.83, 10.44, 12.21], [1.83, 14.67, 14.2], [1.83, 11.92, 14.71], [3.66, 11.0, 16.7], [3.6, 13.94, 17.3], [1.8, 11.74, 18.78], [1.74, 14.5, 19.53], [-3.66, 5.7, 6.76], [-1.83, 7.87, 7.47], [-3.66, 6.86, 9.45], [-3.66, 9.79, 10.0], [-1.83, 7.51, 11.63], [-3.66, 5.31, 12.21], [-3.66, 9.54, 14.2], [-3.66, 6.79, 14.71], [-1.83, 5.88, 16.74], [-1.73, 8.77, 17.25], [-3.81, 6.53, 18.95], [-3.42, 9.46, 19.34], [-5.49, 10.83, 6.76], [-3.66, 13.0, 7.47], [-5.49, 12.0, 9.45], [1.83, 4.66, 10.0], [-3.66, 12.64, 11.63], [-5.49, 10.44, 12.21], [1.83, 4.41, 14.2], [-5.49, 11.92, 14.71], [-3.69, 10.98, 16.71], [-3.74, 13.92, 17.26], [-5.41, 11.66, 19.12], [1.83, 4.46, 19.52], [3.66, 5.7, 6.76], [5.49, 7.87, 7.47], [3.66, 6.86, 9.45], [3.66, 9.79, 10.0], [-1.83, 17.77, 11.63], [3.66, 5.31, 12.21], [3.66, 9.54, 14.2], [3.66, 6.79, 14.71], [-1.83, 16.14, 16.72], [5.45, 8.8, 17.26], [3.64, 6.57, 18.81], [3.5, 9.5, 19.37], [5.48, 10.83, 6.76], [-0.0, 2.74, 7.47], [5.49, 12.0, 9.45], [-1.83, 4.66, 10.0], [0.0, 2.38, 11.63], [5.49, 10.44, 12.21], [-1.83, 4.41, 14.2], [5.49, 11.92, 14.71], [0.03, 0.76, 16.75], [0.03, 3.66, 17.35], [5.44, 11.7, 18.91], [-1.87, 4.47, 19.34], [-1.15, 11.46, 31.64], [5.15, 11.47, 31.22], [0.57, 11.47, 29.98], [-0.56, 9.41, 29.7], [3.28, 9.41, 29.14], [-0.02, 11.47, 27.76], [-1.16, 9.42, 27.33], [1.82, 11.48, 26.11], [0.71, 9.42, 25.79], [4.49, 9.39, 24.69], [1.3, 11.52, 23.68], [0.27, 9.41, 23.46], [2.79, 11.63, 21.84], [1.79, 9.28, 21.06], [5.46, 9.21, 21.48], [-1.15, 15.57, 31.64], [-2.17, 5.31, 31.22], [0.57, 15.57, 29.98], [-0.56, 13.52, 29.7], [3.28, 13.52, 29.14], [-0.02, 15.57, 27.76], [-1.16, 13.52, 27.33], [1.84, 15.55, 26.25], [0.65, 13.49, 25.81], [4.57, 13.75, 24.81], [1.31, 15.56, 23.98], [0.18, 13.61, 23.45], [3.04, 15.84, 22.37], [1.8, 13.95, 21.48], [-1.78, 3.12, 21.77], [6.17, 9.41, 31.64], [-2.17, 9.42, 31.22], [0.57, 19.68, 29.98], [-0.56, 17.62, 29.7], [-4.04, 7.36, 29.14], [-0.02, 19.68, 27.76], [-1.16, 17.63, 27.33], [-5.47, 9.42, 26.26], [0.7, 17.6, 25.95], [-2.65, 7.76, 24.73], [-6.19, 9.41, 24.04], [0.07, 17.62, 23.67], [-4.63, 9.43, 22.29], [1.77, 17.63, 22.14], [-1.69, 7.7, 21.21], [-1.15, 3.26, 31.64], [-2.17, 13.52, 31.22], [0.57, 3.26, 29.98], [-0.56, 1.2, 29.7], [-4.04, 11.47, 29.14], [-0.02, 3.26, 27.76], [6.16, 11.47, 27.33], [1.81, 3.28, 26.23], [0.67, 1.23, 25.93], [-2.64, 11.11, 24.75], [1.24, 3.29, 23.97], [-0.01, 1.19, 23.65], [-4.35, 13.29, 22.37], [-5.57, 11.47, 22.25], [-1.75, 11.21, 21.42], [-1.15, 7.36, 31.64], [5.15, 7.37, 31.22], [0.57, 7.36, 29.98], [-0.56, 5.31, 29.7], [3.28, 5.31, 29.14], [-0.02, 7.36, 27.76], [-1.16, 5.31, 27.33], [1.82, 7.35, 26.12], [0.64, 5.34, 25.82], [-2.75, 15.31, 24.79], [1.27, 7.3, 23.72], [0.12, 5.24, 23.47], [2.72, 7.17, 21.84], [1.8, 4.95, 21.52], [-1.73, 15.78, 21.82]], "relaxed_positions_A": [[-1.83, 10.83, 6.76], [-0.0, 13.0, 7.47], [-1.83, 12.0, 9.45], [-1.83, 14.92, 10.0], [0.0, 12.64, 11.63], [-1.83, 10.44, 12.21], [-1.83, 14.67, 14.2], [-1.83, 11.92, 14.71], [0.03, 11.0, 16.69], [0.02, 13.98, 17.26], [-1.79, 11.8, 18.65], [-2.0, 14.64, 19.28], [-0.0, 15.97, 6.76], [-5.49, 7.87, 7.47], [0.0, 17.13, 9.45], [0.0, 20.05, 10.0], [1.83, 17.77, 11.63], [0.0, 15.57, 12.21], [0.0, 19.8, 14.2], [0.0, 17.05, 14.71], [1.82, 16.14, 16.71], [-5.44, 8.81, 17.28], [-0.0, 16.79, 18.98], [-0.02, 19.82, 19.27], [-0.0, 5.7, 6.76], [1.83, 7.87, 7.47], [0.0, 6.86, 9.45], [0.0, 9.79, 10.0], [1.83, 7.51, 11.63], [0.0, 5.31, 12.21], [0.0, 9.54, 14.2], [0.0, 6.79, 14.71], [1.82, 5.87, 16.69], [1.82, 8.81, 17.22], [0.08, 6.58, 18.91], [0.2, 9.52, 19.57], [1.83, 10.83, 6.76], [3.66, 13.0, 7.47], [1.83, 12.0, 9.45], [1.83, 14.92, 10.0], [3.66, 12.64, 11.63], [1.83, 10.44, 12.21], [1.83, 14.67, 14.2], [1.83, 11.92, 14.71], [3.66, 11.01, 16.71], [3.62, 13.96, 17.28], [1.83, 11.76, 18.79], [1.77, 14.53, 19.55], [-3.66, 5.7, 6.76], [-1.83, 7.87, 7.47], [-3.66, 6.86, 9.45], [-3.66, 9.79, 10.0], [-1.83, 7.51, 11.63], [-3.66, 5.31, 12.21], [-3.66, 9.54, 14.2], [-3.66, 6.79, 14.71], [-1.83, 5.9, 16.77], [-1.74, 8.82, 17.25], [-3.79, 6.55, 18.99], [-3.43, 9.48, 19.34], [-5.49, 10.83, 6.76], [-3.66, 13.0, 7.47], [-5.49, 12.0, 9.45], [1.83, 4.66, 10.0], [-3.66, 12.64, 11.63], [-5.49, 10.44, 12.21], [1.83, 4.41, 14.2], [-5.49, 11.92, 14.71], [-3.66, 11.01, 16.7], [-3.76, 13.95, 17.2], [-5.4, 11.68, 19.14], [1.87, 4.49, 19.5], [3.66, 5.7, 6.76], [5.49, 7.87, 7.47], [3.66, 6.86, 9.45], [3.66, 9.79, 10.0], [-1.83, 17.77, 11.63], [3.66, 5.31, 12.21], [3.66, 9.54, 14.2], [3.66, 6.79, 14.71], [-1.83, 16.15, 16.74], [5.46, 8.83, 17.24], [3.62, 6.62, 18.82], [3.55, 9.53, 19.39], [5.48, 10.83, 6.76], [-0.0, 2.74, 7.47], [5.49, 12.0, 9.45], [-1.83, 4.66, 10.0], [0.0, 2.38, 11.63], [5.49, 10.44, 12.21], [-1.83, 4.41, 14.2], [5.49, 11.92, 14.71], [0.0, 0.75, 16.75], [0.02, 3.68, 17.33], [5.46, 11.69, 18.9], [-1.85, 4.47, 19.32], [-1.21, 11.46, 31.71], [5.09, 11.46, 31.29], [0.52, 11.46, 30.04], [-0.62, 9.41, 29.76], [3.22, 9.41, 29.21], [-0.08, 11.46, 27.82], [-1.22, 9.41, 27.4], [1.8, 11.46, 26.22], [0.66, 9.4, 25.87], [4.39, 9.47, 24.89], [1.25, 11.49, 23.74], [0.18, 9.39, 23.59], [2.77, 11.54, 21.94], [1.84, 9.33, 21.05], [5.52, 9.14, 21.46], [-1.21, 15.56, 31.71], [-2.23, 5.31, 31.29], [0.52, 15.56, 30.04], [-0.62, 13.51, 29.76], [3.22, 13.51, 29.21], [-0.08, 15.56, 27.82], [-1.22, 13.51, 27.4], [1.81, 15.55, 26.33], [0.61, 13.48, 25.88], [4.51, 13.81, 24.87], [1.28, 15.53, 24.03], [0.14, 13.6, 23.57], [3.03, 15.86, 22.44], [1.79, 13.95, 21.44], [-1.8, 3.09, 21.7], [6.11, 9.41, 31.71], [-2.23, 9.41, 31.29], [0.52, 19.67, 30.04], [-0.62, 17.62, 29.76], [-4.1, 7.35, 29.21], [-0.08, 19.67, 27.82], [-1.22, 17.62, 27.4], [-5.51, 9.41, 26.36], [0.66, 17.59, 26.04], [-2.74, 7.55, 24.94], [-6.23, 9.41, 24.15], [0.01, 17.62, 23.76], [-4.66, 9.43, 22.42], [1.74, 17.64, 22.25], [-1.71, 7.85, 21.17], [-1.21, 3.25, 31.71], [-2.23, 13.52, 31.29], [0.52, 3.25, 30.04], [-0.62, 1.2, 29.76], [-4.1, 11.46, 29.21], [-0.08, 3.25, 27.82], [6.1, 11.46, 27.4], [1.77, 3.27, 26.28], [0.64, 1.23, 26.0], [-2.72, 11.1, 24.86], [1.19, 3.29, 24.01], [-0.05, 1.18, 23.72], [-4.39, 13.31, 22.38], [-5.62, 11.45, 22.3], [-1.78, 11.19, 21.48], [-1.21, 7.35, 31.71], [5.09, 7.36, 31.29], [0.52, 7.35, 30.04], [-0.62, 5.3, 29.76], [3.22, 5.3, 29.21], [-0.08, 7.35, 27.82], [-1.22, 5.31, 27.4], [1.8, 7.34, 26.21], [0.6, 5.34, 25.87], [-2.81, 15.33, 24.84], [1.23, 7.31, 23.74], [0.09, 5.24, 23.53], [2.75, 7.18, 21.9], [1.77, 4.98, 21.56], [-1.66, 15.72, 21.76]], "largest_force_eV_per_A": 0.048}, "notes_on_the_results": {"warnings": ["NbSb₂ has few states at its Fermi level, which its faces, strain or doping can therefore move, and it's calculated without spin–orbit coupling."]}, "run_times": ["structure search with the learned potential PET-MAD and D3 (171 atoms): 360 s on 16 vCPUs (AMD EPYC).", "r²SCAN+rVV10 relaxation of a slab in our DFT code, 8 runs (75 to 171 atoms): 145 to 3,831 s each on 16 vCPUs (Intel Xeon).", "r²SCAN+rVV10 single point of a slab in our DFT code, 3 runs (171 atoms): 406 to 463 s each on 60 vCPUs (Intel Xeon).", "r²SCAN+rVV10 single point of a slab in our DFT code, 4 runs (75 to 96 atoms): 264 to 468 s each on 16 vCPUs (Intel Xeon)."]}